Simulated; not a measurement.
{"formula": "CsUH2Cl8", "space_group": "P-1", "property": "magnetic ordering temperature, exchange couplings and magnons", "method": {"name": "r²SCAN+rVV10 fit to collinear orders' energies, with a classical Monte Carlo", "program": "The DFT code and UppASD 6.0.2", "known_error": "Our tests had too few crystals with such spins to give its error."}, "notes": ["These values belong to the calculated collinear order, which may well not be the real one, and another order would have others.", "The couplings are from the energies of collinear orders, with the relaxed crystal held. 14 runs were made, in cells of up to 24 atoms. The k-meshes have 16 to 18 points.", "The Curie–Weiss temperature is much rougher than an ordering temperature, and can have the wrong sign where couplings compete.", "With the same couplings, quantum spins S would have mean-field and Curie–Weiss temperatures (S + 1)/S times as large as these classical ones.", "The remaining notes are on the crystal's structure and ground state.", "A partly filled 5f shell has several states in r²SCAN, and a calculation can end in one that is up to 0.1 eV per atom above the lowest, with another gap and another ranking of the magnetic orders. In our tests against measurement, r²SCAN bound uranium's fluorides and chlorides too strongly, by 0.06 to 0.24 eV per atom, and most at its highest valences.", "The ground state's moments on uranium are the spins alone, without the orbital moments that spin–orbit coupling brings. The real moments on uranium, and their order, may be quite different, or they may vanish.", "r²SCAN puts the filled 5f levels of uranium too high and the empty ones too low, so the real gap may be much wider than r²SCAN's, as it was by 1.5 to 2 eV in our tests of three dioxides.", "With spin–orbit coupling a gap in r²SCAN+rVV10 is usually too narrow, so it needn't be nearer the real one than the gap without.", "r²SCAN+rVV10 can choose the wrong magnetic order, or give one to a crystal that really has none."], "caution": "Some of these results are doubtful; see the notes after them.", "structure": {"cell": {"a": 6.444, "b": 6.349, "c": 8.185, "alpha": 81.75, "beta": 104.57, "gamma": 98.34}, "sites": [["Cs", "1a", 0, 0, 0], ["U", "1f", 0.5, 0, 0.5], ["H", "2i", 0.1693, 0.5933, 0.7299], ["Cl", "2i", 0.2203, 0.5482, 0.8935], ["Cl", "2i", 0.325, 0.3161, 0.3286], ["Cl", "2i", 0.1325, 0.7767, 0.4527], ["Cl", "2i", 0.5514, 0.8899, 0.2293]], "relaxed_in": "r²SCAN+rVV10", "starting_structure": "a calculated one from the Alexandria database"}, "values": {"curie_temperature_K": null}, "ground_state": {"method": "r²SCAN+rVV10", "program": "dft", "energy_above_hull_meV_per_atom": 0, "magnetic_order": "ferromagnetic", "kind_of_order_is_decided_in_this_method": false}, "notes_on_the_results": {"notes": ["Because of the f moments of U, none of the figures below is given as a value.", "They are fitted to E = −Σ J e·e over pairs of unit vectors, so a positive J favours parallel spins. There are 5 couplings, out to 9.1 Å, which take in those of longer bonds. Of the couplings, 2 are too small to tell from none, and taken as none. The fit misses the energies by 0.00 meV per spin, where those energies span 0.12 meV per spin. The spins are U 1.0 μB, by the orders' net moments. Spin–orbit coupling is left out, and the functional describes the f moments of U badly, so what follows may be far from the truth. One of the orders lies 0.08 meV per spin below the calculated order.", "The chief couplings in meV, each with the first atom's number of such neighbours: U–U +0.02 (2 at 6.44 Å), −0.02 (2 at 8.18 Å), −0.02 (2 at 8.37 Å).", "All of one atom's couplings add up to: U −0.04 meV.", "Cooled in UppASD, the model ends in another collinear order, 0.08 meV per spin below this order. In that state the U–U pairs at 8.18 Å that are parallel in this order have a mean cosine of −1.00, and the U–U pairs at 8.37 Å that are parallel in this order have a mean cosine of −1.00.", "In a classical Monte Carlo (UppASD) the cooled state orders at 0.33 K, against 0.46 K in mean field. That state isn't the collinear order that was calculated. The Curie–Weiss temperature is −0.15 K for these classical spins.", "The remaining notes are on the crystal's structure and ground state.", "The crystal's relaxation moved far from the starting structure.", "The crystal's strongest bonds, judged by their lengths, formed layers before its relaxation, and now form a three-dimensional network.", "The magnetic order is undecided, since the lowest states are too close to rank with confidence."]}, "run_times": {"this_property": ["r²SCAN+rVV10 single point, 14 runs (24 atoms, spin-polarised): from 13 s to 26 s (both of those: 18 k-points) on 16 vCPUs (Intel Xeon), summing to 4.0 min.", "UppASD, classical Heisenberg Monte Carlo temperature scan with the model's ground state (1 spin and 3 couplings per cell, supercells of some thousands of spins): 21 s on 16 vCPUs (Intel Xeon).", "Together these used 69 vCPU-minutes."]}}